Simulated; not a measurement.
{"formula": "Ca3IrGa3Ge2", "space_group": "P-62m", "property": "orbital make-up of the electronic states", "method": {"name": "r²SCAN, with Löwdin's projections of the states", "program": "our DFT code", "known_error": "In our tests on 61 crystals, our DFT code and VASP agreed within 0.05 eV on a centre and 1 point on a share nine times in ten, but another choice of orbitals often changes a share by 10 to 60% of itself, and typically moves a centre by 0.1 eV, or by 0.3 for an early metal's d and 0.7 for a metal's p."}, "notes": ["Our DFT code projects the states on free atoms' orbitals, made orthogonal by Löwdin's method, and our own script averages over energy, so counts and shares are approximate.", "A shell's centre is the mean energy of the middle 80% of its filled states, over all its element's atoms, and its marks are the means around their 10% and 90% points. Its count includes its share of the bonds, so a formally empty shell has one too.", "Energies are from the Fermi level, and states are counted down to −12 eV, or −17 for Ga 4s, Ga 4p, Ge 4s and Ge 4p. A shell may have gaps between its marks, so its centre is a mean and needn't be a level. Weight in a distant band can pull a mark far out, and the centre too.", "Densities of states are of both spins, and are converged to about 5%, except beside narrow peaks and in dips. Those at the Fermi level are averaged over about 0.1 eV, so beside a steep edge they take in its tail.", "The rest of the states lies in shells that aren't named, such as most elements' outer s, or in no orbital, as between the atoms. Most metals' empty p shells aren't projected on, so their neighbours' counts and shares take in part of that weight.", "The empty d shell of Ca is projected on for the shares, and not for the counts.", "The d shell of Ca is wide enough to take in part of the neighbours' states, so its weight at the Fermi level can be too high.", "These states are calculated without spin–orbit coupling, which would split Ir 5d."], "structure": {"cell": {"a": 6.935, "c": 4.322}, "sites": [["Ca", "3f", 0.4213, 0, 0], ["Ir", "1a", 0, 0, 0], ["Ga", "3g", 0.7706, 0, 0.5], ["Ge", "2d", "1/3", "2/3", 0.5]], "relaxed_in": "r²SCAN", "starting_structure": "a calculated one from the Alexandria database"}, "values": {"filled_shells": {"Ir 5d": {"electrons_per_atom": 8.3, "centre_eV": -2.16, "lower_mark_eV": -3.8, "upper_mark_eV": -1.0}, "Ga 4s": {"electrons_per_atom": 1.2, "centre_eV": -6.4, "lower_mark_eV": -9.5, "upper_mark_eV": -2.3}, "Ga 4p": {"electrons_per_atom": 2.3, "centre_eV": -3.19, "lower_mark_eV": -8.1, "upper_mark_eV": -0.4}, "Ge 4s": {"electrons_per_atom": 1.5, "centre_eV": -8.09, "lower_mark_eV": -9.7, "upper_mark_eV": -3.8}, "Ge 4p": {"electrons_per_atom": 3.5, "centre_eV": -1.93, "lower_mark_eV": -5.2, "upper_mark_eV": -0.5}}, "states_at_the_fermi_level_per_eV_per_atom": 0.64, "mean_states_per_eV_per_atom_in_ranges_from_the_fermi_level": {"−1.5 to 0 eV": 0.6, "−0.3 to 0 eV": 0.58, "0 to 0.3 eV": 0.43, "0 to 1.5 eV": 0.22}, "shares_at_the_fermi_level_percent": {"Ga 4p": 34, "Ca 3d": 25, "Ge 4p": 19, "Ir 5d": 11, "Ga 4s": 4, "Ge 4s": 1, "the rest": 7}, "states_at_the_fermi_level_per_eV_per_atom_of_its_element": {"Ca 3d": 0.48, "Ir 5d": 0.64, "Ga 4s": 0.073, "Ga 4p": 0.65, "Ge 4s": 0.02, "Ge 4p": 0.53}}, "ground_state": {"method": "r²SCAN", "program": "our DFT code", "energy_above_hull_meV_per_atom": 48, "magnetic_order": "none"}, "notes_on_the_results": {"notes": ["Within 1.5 eV of the Fermi level the density of states, per eV and atom and averaged over about 0.1 eV, is highest (0.90) at −1.10 eV. Within 1.5 eV of the Fermi level it is lowest (0.048) at +1.00 eV."]}, "run_times": {"this_property": ["Our DFT code, r²SCAN single point with density of states, 2 runs (9 atoms, 288 k-points, 1,815-point k-mesh for the density of states): 19 to 20 s each on 16 vCPUs (AMD EPYC).", "Of these, the runs added for the analysis of the shells (methods run: r²SCAN) used 5.1 vCPU-minutes.", "Of these, the runs added for the analysis of the Fermi level (methods run: r²SCAN) used 5.3 vCPU-minutes.", "A calculation may also rest on runs that weren't added for it."]}}